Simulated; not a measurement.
{"formula": "La3YO6", "space_group": "R-3", "property": "band gap", "method": {"name": "HSE06, without phonons or spin–orbit coupling, but for the values that name the coupling", "program": "dft"}, "caution": "The crystal's structure or ground state is in some doubt; see the notes after the results.", "values": {"band_gap_eV": 5.38, "gap_type": "direct", "valence_top_at": "Γ", "conduction_bottom_at": "Γ", "least_direct_gap_eV": 5.38, "band_gap_with_spin_orbit_eV": 5.37}, "structure": {"cell": {"a": 10.145, "c": 11.786}, "sites": [["La", "18f", 0.0384, 0.2661, 0.2089], ["Y", "3a", 0, 0, 0], ["Y", "3b", 0, 0, 0.5], ["O", "18f", 0.0273, 0.1845, 0.8776], ["O", "18f", 0.0304, 0.2122, 0.4057]], "relaxed_in": "r²SCAN", "starting_structure": "a calculated one from the Alexandria database"}, "ground_state": {"method": "r²SCAN", "program": "dft", "energy_above_hull_meV_per_atom": 4, "band_gap_eV": 4.31, "magnetic_order": "none"}, "notes_on_the_results": {"notes": ["The gap with spin–orbit coupling is HSE06's, less the 0.01 eV that the coupling takes from the gap in r²SCAN on this structure.", "The remaining notes are on the crystal's structure and ground state.", "Learned potentials relaxed some other structures of this formula and put them higher, and DFT didn't calculate them, so one may still be lower."], "on_the_method": {"known_error": "In our tests on crystals other than halides to which it gave 4 to 6 eV, HSE06 missed 14 measured band gaps by 0.4 eV on average, nearly always too narrow, and 28 edges of absorption by as much, either way."}}, "run_times": {"this_property": ["HSE06 single point with band energies (20 atoms, 3×3×3 k-mesh, bands at 1 k-point): 47 s on 16 vCPUs (AMD EPYC).", "r²SCAN+SOC single point with band energies (20 atoms, 32 k-points, with a search for the band edges): 10 min on 16 vCPUs (AMD EPYC).", "Together these used 2.9 vCPU-hours.", "Of these, the runs added for a study of the band edges with spin–orbit coupling used 2.7 vCPU-hours."]}}